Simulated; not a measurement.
{"formula": "NiGa2MoO6", "space_group": "C2/c", "property": "band gap", "method": {"name": "HSE06, without phonons or spin–orbit coupling", "program": "dft", "known_error": "In our tests on 44 magnetic insulators of 3d metals, HSE06 missed the measured gap, mostly an edge of absorption, by 0.7 eV on average, and was usually too wide."}, "notes": ["Whether the gap is direct is judged in the zone of the magnetic cell, which is twice as large as the crystal's primitive cell and folds its bands.", "An atomic sphere holds only a third to three quarters of a 4d or 5d ion's spin.", "The remaining notes are on the crystal's structure and ground state.", "The gap in r²SCAN+U may be too narrow, but a U on Mo or W can also open a gap in a crystal that is really a metal.", "r²SCAN+U can choose the wrong magnetic order, or give one to a crystal that really has none."], "caution": "Some of these results are doubtful; see the notes after them.", "values": {"band_gap_eV": 2.07, "gap_type": "indirect, but nearly direct", "least_direct_gap_eV": 2.09, "sizes_of_the_largest_moments_within_atomic_spheres_μB": {"Ni": 1.71, "Mo": 1.09}}, "structure": {"cell": {"a": 9.694, "b": 8.983, "c": 5.239, "beta": 100.25}, "sites": [["Ni", "4e", 0, 0.0857, 0.25], ["Ga", "8f", 0.1931, 0.4062, 0.3062], ["Mo", "4e", 0, 0.7346, 0.25], ["O", "8f", 0.1101, 0.2534, 0.1059], ["O", "8f", 0.1136, 0.0927, 0.6258], ["O", "8f", 0.1353, 0.4196, 0.6254]], "relaxed_in": "r²SCAN+U (U = 2.4 eV on Ni and 2.7 eV on Mo)", "starting_structure": "a calculated one from the Alexandria database"}, "ground_state": {"method": "r²SCAN+U", "program": "dft", "energy_above_hull_meV_per_atom": 62, "band_gap_eV": 1.78, "magnetic_order": "antiferromagnetic", "kind_of_order_is_decided_in_this_method": false}, "notes_on_the_results": {"notes": ["HSE06 can hold up moments and open a false gap in a compound of a 4d or 5d metal that is really a metal, as many ruthenates and molybdates are.", "The remaining notes are on the crystal's structure and ground state.", "The magnetic order is undecided, since the lowest states are too close to rank with confidence.", "In rougher runs, whose k-points may differ, another magnetic order lies only 0.7 meV per Ni or Mo atom above the one that is given, and has a gap in r²SCAN+U that is about 0.3 eV narrower.", "In its magnetic order, a distortion strains the crystal by up to 0.3% and shifts atoms by up to 0.01 Å, which is averaged out in the structure that is given."]}, "run_times": {"this_property": ["HSE06 single point with band energies, 2 runs (40 atoms, 3×3×3 k-mesh, bands at 8 k-points, spin-polarised): 2.0 min each on 32 vCPUs (AMD EPYC).", "PBEsol+U single point, 2 runs (40 atoms, 8 k-points, spin-polarised): 20 to 21 s each on 4 vCPUs (AMD EPYC).", "PBEsol+U search for the lowest filling of the orbitals (40 atoms, 8 k-points, spin-polarised, light settings): 2.4 min on 16 vCPUs (AMD EPYC).", "Together these used 2.8 vCPU-hours."]}}